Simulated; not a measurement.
{"step": "Ta(CH3O)* → Ta* + CH3O*", "face": "ε-TaN(10-11)", "about": "Part of a network of reactions for the thermal atomic layer deposition of TaN on itself. The slab was cut from the crystal at rev-vdW-DF2's lattice (a = 5.210, c = 2.913 Å), and is 9.2 Å thick, with its lowest 58% of atoms held and N outermost. In rev-vdW-DF2 it had the lowest surface energy of 12 endings with the film's own formula, of 4 low-index faces that aren't polar, each in its smallest cell. In rev-vdW-DF2's tests of this slab with Cl, CO and an adatom, a finer k-mesh than the energies' moved an energy of adsorption by up to 0.02 eV (0.7%), a wider cell (where the site was the same) by 0.006 eV (0.3%), and more held layers by 0.03 eV (1.1%), where the percentages are of those energies' mean size. Vibrations are taken on a rigid slab, so by the reduced mass the stretch of a bond to one of its N, other than H's, can be a quarter or more too low. The film is taken to be this form of the crystal, though it may grow in another, or be amorphous.", "method": "Plane-wave PAW DFT in our DFT code. rev-vdW-DF2 made the structures and vibrations, from starts that learned potentials proposed, and r²SCAN+rVV10, optB88-vdW and RPBE are single points on those structures. optB88-vdW is close kin to rev-vdW-DF2, so their agreement shows little, and RPBE has no dispersion, so it binds large fragments too weakly. A star marks what is adsorbed. Each fragment is alone in its cell on a clean face, where a film that grows is crowded and rough. Energies are electronic, with no zero-point energy unless they say so. The slab is Ta48N48, with its lowest 56 atoms held, in a cell of 1.12 nm² by 27.5 Å, with a dipole correction. Its k-mesh is 2×2 shifted for structures and 3×3 shifted for energies, which are extrapolated from a Gaussian smearing of 0.2 eV. Each energy had a search for lower electronic states. rev-vdW-DF2's also tested for a magnet, and the other methods have spin only where it found one. Wavenumbers are with the slab held still, so by the reduced mass the stretch of a bond to one of its atoms is too low, by up to about half where that atom is much the lighter. Reactants and products are each at their lowest found, and apart, from runs that aren't among those timed here. Atoms count as bonded within 1.22 times the sum of their covalent radii plus 0.1 Å, and hollows of different stacking aren't told apart.", "search": "The learned potential PET-MAD began 18 scans and 40 guesses with the bonds half made, and refined the lowest, which it also tried at 24 other places. Another learned potential climbed from 32 copies of the lowest tops. DFT tried 4 of the lowest paths, and a lower one may exist. Moves between sites and conformers are taken to be faster than the step. One calculator jumped between all these structures, which is the likely cause of any warning on its trajectory's energy.", "known_errors": ["Against 15 barriers of small molecules on Ru, Rh, Ir and NiAl, derived from measurements (three are those of functionals that match molecular beams, one of them RPBE), the mean absolute error was 0.41 eV (46% of the mean size) in rev-vdW-DF2, 0.50 (55%) in r²SCAN+rVV10, 0.35 (39%) in optB88-vdW and 0.16 (18%) in RPBE. On average rev-vdW-DF2 put the 7 from the gas 0.56 eV (77%) too low, the 5 splittings on the surface 0.29 eV (31%) too low and the 3 recombinations 0.28 eV (22%) too high. In rev-vdW-DF2, 29 differences between them of over 0.2 eV (0.87 on average) were 58% off, and 86% had the right sign. So rev-vdW-DF2 missed our pass mark (0.2 eV and 25%, with differences under 50% off and 85% right in sign). RPBE met it. Trends between faces are barely tested. No measured case had a halogen, a precursor or a large ligand, or was on Mo or a silicide.", "In all 26 whole reactions that were checked against tabulated enthalpies (of metal halides, carbonyls and RuO₄), all four methods put the way from the gaseous precursor to the film too far uphill, by a mean 1.6 to 1.9 eV a molecule (47% to 57% of the mean size). Their spread doesn't show this error, and how it's shared among the steps is unknown.", "A random 162 steps were searched again on PET-MAD alone, about three times as hard and from another seed. In rev-vdW-DF2 its top was over 0.1 eV lower (about 14% of a typical barrier) in 24, and that much higher in 11. Only 10 of the lower ones were converged saddles that lead to the products, and those were at most 0.5 eV lower.", "As a test of the program alone, VASP made r²SCAN+rVV10 single points on the same structures for 1099 steps of smaller fragments without spin. Its barriers differed from our DFT code's by a mean 0.004 eV (0.6% of their mean size), and by at most 0.03."], "outcome": "The top is a saddle that was converged on DFT's forces, with a negative curvature along its mode. DFT relaxations from its two sides gave the structures before and after it. Those could stop at 0.05 eV/Å, so either may be a shelf and no true minimum.", "top_above_the_reactants_eV": {"rev-vdW-DF2": 1.24, "r²SCAN+rVV10": 1.31, "optB88-vdW": 1.2, "RPBE": 1.42, "range": "0.22 eV, 17% of their mean size (0.11 eV without RPBE)"}, "reaction_energy_eV": {"rev-vdW-DF2": 0.48, "r²SCAN+rVV10": 0.52, "optB88-vdW": 0.47, "RPBE": 0.98, "range": "0.51 eV, 83% of their mean size (0.05 eV without RPBE)", "signs": "agree"}, "rates": {"about": "By transition-state theory, at kT/h over the highest in free energy of the top and the two sides, with no tunnelling, diffusion or count of equivalent paths. Where two fragments meet, a constant is per site, and is to be multiplied by both coverages. The adsorbate's atoms vibrate harmonically on a rigid slab, with imaginary modes and those under 50 cm⁻¹ raised to that, which understates the entropy of what is loosely bound.", "°C": [200, 300, 400], "forward": {"rev-vdW-DF2_zero_point_change_to_the_top_eV": -0.02, "rev-vdW-DF2_prefactor_over_the_top_at_300_°C_per_s": "6.7e+11", "log10_rate_constant_per_s": {"rev-vdW-DF2": [-1.1, 1.1, 2.7], "r²SCAN+rVV10": [-1.9, 0.5, 2.2], "optB88-vdW": [-0.8, 1.4, 3.0], "RPBE": [-3.1, -0.5, 1.3], "range": [2.3, 1.9, 1.7], "range_without_RPBE": [1.1, 0.9, 0.8]}}, "backward": {"rev-vdW-DF2_zero_point_change_to_the_top_eV": -0.03, "rev-vdW-DF2_prefactor_over_the_top_at_300_°C_per_s": "1.1e+13", "log10_rate_constant_per_s": {"rev-vdW-DF2": [5.3, 6.7, 7.7], "r²SCAN+rVV10": [5.0, 6.4, 7.4], "optB88-vdW": [5.6, 6.9, 7.8], "RPBE": [8.6, 9.4, 9.9], "range": [3.6, 3.0, 2.5], "range_without_RPBE": [0.6, 0.5, 0.4]}}}, "in_rev-vdW-DF2": {"apart": {"Ta(CH3O)*": "Ta to 2 N and 4 Ta", "Ta*": "Ta to 2 N and 4 Ta", "CH3O*": "O to 2 Ta"}, "along_the_path": {"before": {"eV_against_the_top_on_the_structures_mesh": -0.33, "parting_Ta1–O6_Å": 2.06, "bonded": "Ta to 2 N and 5 Ta; O to 1 Ta"}, "top": {"eV_against_the_top_on_the_structures_mesh": 0.0, "parting_Ta1–O6_Å": 2.74, "bonded": "Ta to 2 N and 5 Ta; O to 1 Ta"}, "after": {"eV_against_the_top_on_the_structures_mesh": -0.7, "parting_Ta1–O6_Å": 4.31, "bonded": "Ta to 2 N and 4 Ta; O to 1 Ta"}}, "at_the_top": {"bonds_to_the_slab_Å": {"Ta1–N(s)": [2.01, 2.03], "Ta1–Ta(s)": [2.59, 3.01, 3.18, 3.41, 3.53], "O6–Ta(s)": [2.04]}, "own_bonds_Å": {"C2–H3": 1.1, "C2–H4": 1.1, "C2–H5": 1.1, "C2–O6": 1.43}, "bader_charge_e": 0.38, "bader_charges_e": {"Ta1": 1.03, "C2": 0.47, "H3": 0.01, "H4": 0.02, "H5": -0.0, "O6": -1.17}, "work_function_eV": {"clean": 4.28, "with_it": 3.69}, "d_band_centre_of_the_bonded_atoms_when_clean_eV": 0.92, "largest_move_of_a_slab_atom_Å": 0.26, "wavenumbers_cm-1": "129i 56 80 123 126 155 198 211 395 984 1122 1144 1412 1440 1444 2899 2966 2977", "structure_Å": "Ta1 0.00 0.00 0.89; C2 -2.58 2.15 2.66; H3 -1.86 2.98 2.84; H4 -3.59 2.57 2.61; H5 -2.54 1.45 3.51; O6 -2.25 1.47 1.45; Ta(s) -1.24 -0.27 -1.38; Ta(s) 0.71 -2.85 -0.84; Ta(s) 0.71 2.33 -0.89; N(s) 0.79 0.29 -0.96; Ta(s) 2.86 -0.29 -0.47; Ta(s) -2.35 2.29 -0.42; N(s) -0.76 -1.74 0.21"}}, "run_times": ["a search for a fragment's poses with the learned potential PET-MAD (102 atoms): 838 s on 16 vCPUs (Intel Xeon).", "a search for a step's saddles with the learned potential PET-MAD (102 atoms): 1,340 s on 16 vCPUs (Intel Xeon).", "rev-vdW-DF2 search for a saddle and its ends in our DFT code, with the learned potential PET-MAD choosing the steps, 2 runs (102 atoms): 1,088 to 3,033 s each on 16 vCPUs (AMD EPYC).", "rev-vdW-DF2 relaxation of a slab in our DFT code (96 atoms): 72 s on 16 vCPUs (AMD EPYC).", "rev-vdW-DF2 single point on a slab in our DFT code, with a search for lower electronic states, 3 runs (96 to 102 atoms): 88 to 674 s each on 16 vCPUs (AMD EPYC, Intel Xeon).", "r²SCAN+rVV10 single point on a slab in our DFT code, with a search for lower electronic states, 2 runs (96 to 102 atoms): 280 to 472 s each on 16 vCPUs (AMD EPYC).", "optB88-vdW single point on a slab in our DFT code, with a search for lower electronic states, 2 runs (96 to 102 atoms): 119 to 127 s each on 16 vCPUs (AMD EPYC, Intel Xeon).", "RPBE single point on a slab in our DFT code, with a search for lower electronic states, 2 runs (96 to 102 atoms): 103 to 253 s each on 16 vCPUs (Intel Xeon).", "searches for saddles and their ends with a learned potential, and not DFT (102 atoms): 51 s on one shared H100.", "rev-vdW-DF2 force constants of an adsorbate by finite differences in our DFT code (102 atoms): 2,882 s on 16 vCPUs (Intel Xeon)."]}